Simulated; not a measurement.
{"formula": "Ti4ZnSnC2", "space_group": "P-6m2", "property": "Bader charges", "method": {"name": "r²SCAN, with Bader's analysis of the density", "program": "our DFT code", "known_error": "In our tests on over 100 crystals, our DFT code's and VASP's mean charges of an element differed by 0.01 e in the median, and by about 0.3 e at most, in perchlorates, where our DFT code's match a calculation with all the electrons."}, "notes": ["A Bader charge is not an oxidation state: in a salt it's usually smaller, and in an alloy it also counts how the atoms share the space.", "Our own script averages the atoms' charges, and gives any maximum of the density on a bond between two like atoms of a non-metal or metalloid to those atoms.", "Electrons between the atoms, as in an electride, count as an atom's unless the density has a maximum there.", "The values leave out spin–orbit coupling."], "structure": {"cell": {"a": 3.109, "c": 13.662}, "sites": [["Ti", "2g", 0, 0, 0.3282], ["Ti", "2h", "1/3", "2/3", 0.1628], ["Zn", "1a", 0, 0, 0], ["Sn", "1d", "1/3", "2/3", 0.5], ["C", "2i", "2/3", "1/3", 0.2454]], "relaxed_in": "r²SCAN", "starting_structure": "a calculated one from the Open Quantum Materials Database"}, "values": {"mean_charges_e": {"Ti": 1.49, "Zn": -0.9, "Sn": -0.87, "C": -2.1}, "mean_basin_volumes_Å3": {"Ti": 10.0, "Zn": 22.2, "Sn": 25.3, "C": 13.5}}, "ground_state": {"method": "r²SCAN", "program": "our DFT code", "energy_above_hull_meV_per_atom": 35, "magnetic_order": "none"}, "run_times": {"this_property": ["Our DFT code, r²SCAN single point with Bader charges (8 atoms, 1,024 k-points): 29 s on 4 vCPUs (AMD EPYC)."]}}